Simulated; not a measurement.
{"formula": "Si", "space_group": "Fd-3m", "property": "point defect", "of": {"defect": "Te on Si's site"}, "method": {"name": "HSE06 supercell at one k-point, with the atoms relaxed from where r²SCAN left them after a search in PBEsol, and corrected for its size, with r²SCAN's changes of energy in a larger supercell of 128 atoms", "program": "VASP 6.6.1, with our DFT code for the band gap and the permittivities, our DFT code for the step to the valence-band top, and pydefect 0.10.1 for the correction", "known_error": "This sort of defect wasn't checked systematically, but donors' levels deeper than 0.1 eV were 0.3 eV from measured ones on average, and anion vacancies' 0.5 eV; those tests had no larger supercell and no relaxation in the hybrid. This method failed a later check on impurities of many sorts, though it would have passed without the cases in Ge. It missed 11 of 52 measured levels, and we allowed at most a fifth. With each missed one put at a band edge, it was off by 17% of the gap on average, and a guess of mid-gap by 24%. That leaves out 54 more, which it hadn't settled or hadn't been run for. Of the 33 in hosts other than Ge it missed 2, and was off by 9%, against that guess's 24%. Any check of this hybrid's levels against measurement, here or in the notes, used r²SCAN's step from the supercell's highest filled level to the valence-band top. None was repeated with the hybrid's own step, which is used here. That step is calculated in our DFT code, and is taken to be the same in VASP."}, "notes": ["Charges from +2 to 0 were calculated, in a supercell of 54 atoms whose images lie 11.5 Å apart. There, at one mean-value k-point, away from Γ, VASP relaxed eight defect structures with PBEsol, and then, with r²SCAN, the best at each charge that the defect held. A relaxation stops, often at its first step in the second functional, once it is predicted to gain under 4 meV more in the first or 8 meV in the second, and that gain is counted. One that runs out of steps may have up to 50 meV left. The size correction (after Kumagai and Oba) uses a static permittivity of 11.7.", "Only the nearest neighbours are listed, so longer bonds may be left out."], "caution": "Some of these results are doubtful; see the notes after them.", "structure": {"origin_choice": 2, "cell": {"a": 5.444}, "sites": [["Si", "8a", 0.125, 0.125, 0.125]], "relaxed_in": "r²SCAN", "starting_structure": "a measured one from the Crystallography Open Database"}, "values": {"host_band_gap_eV": 1.15, "stable_charges": [2, 1, 0], "further_charges_may_be_stable": true, "transition_levels": [{"charges": "+2/+1", "above_valence_band_eV": 0.67, "below_conduction_band_eV": 0.48}, {"charges": "+1/0", "above_valence_band_eV": 0.99, "below_conduction_band_eV": 0.16}], "capture_of_a_carrier": {"charge_before": 1, "captures": "hole", "zero_phonon_line_eV": 0.67, "relaxation_energy_eV": 0.09, "mean_phonon_energy_meV": 46, "huang_rhys_factor": null, "classical_barrier_to_nonradiative_capture_eV": null, "emission_peak_if_radiative_eV": 0.58, "emission_width_at_300_K_eV": 0.18}}, "measured": ["Measured on Si (Fd-3m): defect level above the valence band 0.73 eV (for Te, double donor, Te+/Te2+ (A-center), optical threshold, approximate, photo-ESR).", "Measured on Si (Fd-3m): defect level below the conduction band 410.8 meV, or 0.4108 eV (for Te, double donor, +/2+, isolated, ground state 1s(A1)).", "Measured on Si (Fd-3m): defect level below the conduction band 202 meV, or 0.202 eV (for Te, donor, thermal ionisation energy).", "Measured on Si (Fd-3m): defect level below the conduction band 198.8 meV, or 0.1988 eV (for Te, donor, optical ionisation energy).", "Measured on Si (Fd-3m): defect level below the conduction band 198.8 meV (for Te, double donor, 0/+, isolated, ground state 1s(A1)).", "Measured on Si (Fd-3m): defect level below the conduction band 202 meV (for Te, donor, thermal ionisation energy).", "Measured on Si (Fd-3m): defect level below the conduction band 198.8 meV (for Te, donor, optical ionisation energy).", "Measured on Si (Fd-3m): defect level below the conduction band 199 meV, or 0.199 eV (for Te, double donor, neutral state D0 (0/+), substitutional).", "Measured on Si (Fd-3m): defect level below the conduction band 0.19 eV (for Te, deep donor, Te-implanted, pulsed ruby laser annealed, temperature-dependent Hall)."], "ground_state": {"method": "r²SCAN", "program": "our DFT code", "energy_above_hull_meV_per_atom": 0, "magnetic_order": "none"}, "notes_on_the_results": {"notes": ["VASP then relaxed the perfect cell and three of the defect's structures in HSE06, on the same lattice. The perfect cell's atoms hardly moved. The valence-band top is the perfect cell's highest level, moved by HSE06's own step from its k-point to the true top, and the gap of 1.1 eV is HSE06's by our DFT code. The step from the perfect cell's highest filled level to the valence-band top is 0.23 eV, by two HSE06 runs in our DFT code on r²SCAN's structures: the perfect supercell at its one k-point, and the crystal's own cell on a k-mesh. Having only one k-point shifts that level, usually downwards through the exact exchange, and counting the step from it cancels that error.", "With r²SCAN, VASP also relaxed the states that are stable or nearly so in a larger supercell, of 128 atoms whose images lie 15.4 Å apart, and corrected them likewise. That changed their energies by −0.02 eV at +2, −0.02 eV at +1 and −0.10 eV at 0. HSE06 wasn't run in that cell, and its energies at those charges are given the same changes.", "As the Fermi level rises through the gap, the defect's charge goes from +2 to +1, then 0. (+2/+1) lies 0.67 eV above the valence-band top and 0.48 eV below the conduction-band bottom. (+1/0) lies 0.99 eV above the valence-band top and 0.16 eV below the conduction-band bottom. No negative state was found to be stable in the gap.", "Counting from the valence-band top, the study from r²SCAN's energies, in the same gap, has (+2/+1) at 0.65 eV; (+1/0) at 0.99 eV. Not all of that study's levels are settled.", "At a charge of +2, it has 4 Si at 2.60 Å, where Si had 4 Si at 2.36 Å. At a charge of +1, with one unpaired electron and 68% of the atoms' spin on two Si and one Te, it has 4 Si at 2.61 Å, where Si had 4 Si at 2.36 Å. At a charge of 0, it has 4 Si at 2.62 to 2.66 Å, where Si had 4 Si at 2.36 Å.", "The defect's own relaxation in HSE06 gained 0.00 eV at +2, 0.01 eV at +1 and 0.01 eV at 0.", "At a charge of +1 the defect can capture a hole from the valence-band top, which frees 0.67 eV. The atoms then move, by 1.0 amu^½ Å in mass-weighted distance, and give 0.09 eV to phonons, so the emission peaks at 0.58 eV. By the forces that set off that motion, the phonons' mean energy is 46 meV. That makes the band 0.15 eV wide at half its height in the cold, and 0.18 eV at 300 K. The classical barrier to capture and the Huang–Rhys factor are too sensitive to the small forces that were left on the initial structure to be given. Any error in HSE06's gap passes into these energies. Stiff modes rule the phonons' mean energy, so a Huang–Rhys factor made from it would be a lower bound. In our one test, HSE06 put the emission of C in GaN 0.6 eV too low.", "No run was made at a negative charge, since the search stops where PBEsol shows no level of the defect's own for more electrons, so such a state isn't ruled out.", "The remaining notes are on the crystal's structure and ground state.", "At its size, the gap in r²SCAN is typically 20 to 40% too narrow, by our tests, and can be under half the real one."]}, "run_times": {"this_property": ["Our DFT code, r²SCAN single point (2 atoms, 6×6×6 k-mesh): 5 s on 4 vCPUs (Intel Xeon).", "Our DFT code, HSE06 single point with band energies (2 atoms, 7×7×7 k-mesh, bands at 3 k-points): 4 s on 16 vCPUs (Intel Xeon).", "Our DFT code, r²SCAN single point with band energies (2 atoms, 432 k-points, bands at 4 k-points): 5 s on 4 vCPUs (Intel Xeon).", "Our DFT code, r²SCAN DFPT Γ-point phonons, permittivity and Born charges with their ground state (2 atoms, 7×7×7 k-mesh, 12×12×12 k-mesh for the density and further k-points of its own for the field's response): 14 s on 4 vCPUs (Intel Xeon).", "pydefect, finite-size charge corrections, 11 runs: 2 to 3 s each on 4 vCPUs, summing to 23 s.", "Our DFT code, HSE06 single point of the perfect supercell for the step to the valence-band top (54 atoms, 1 k-point): 16 s on 16 vCPUs (Intel Xeon).", "Our DFT code, HSE06 single point with band edges for the step to the valence-band top (2 atoms, 576 k-points): 12 s on 16 vCPUs (Intel Xeon).", "Its runs, timed or not, include those on the perfect crystal, and the semilocal search for the defect's structures."]}}